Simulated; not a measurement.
{"material": "YMg4Cu", "space_group": "Cmmm (65)", "method": "Plane-wave PAW DFT in our DFT code, on a perfect, fully ordered crystal, which may really be disordered, or stable only at another pressure or temperature. The main method, r²SCAN, relaxed it at 0 K within its space group, and searched its primitive cell for a lower electronic or magnetic state. Its Fermi surface is in r²SCAN, PBEsol, LAK (the meta-GGA of Lebeda, Aschebrock and Kümmel), HSE06 and r²SCAN with spin–orbit coupling, all from that structure and any moments, with no further search. Spin–orbit coupling is left out unless it's named. The interpolated bands were cut into sheets at a row of energies, for a thermal mean at 295 K, and Chambers's formula was summed over the electrons' semiclassical orbits on them, without magnetic breakdown. Except in any section on phonons, the scattering isn't calculated. Every state is assumed to have either the same mean free path λ or the same relaxation time, whose size then cancels from the weak-field Hall coefficient. In r²SCAN, PBEsol, LAK, HSE06 and r²SCAN with spin–orbit coupling the sheets are the program's coarser ones, since the run with the usual ones failed. The Hall tensors for assumed scattering in r²SCAN, PBEsol, LAK, HSE06 and r²SCAN with spin–orbit coupling, at 295 K, and any bands' parts of them, come instead from further runs, in which our own code summed the weak-field limit of Chambers's formula over the sheets' triangles, with no orbits. Those sheets were cut at the usual accuracy. In LAK that sum took a denser row of energies, since its terms change sharply with energy.", "definitions": "The Hall tensor R is that of E = (R B) × J, and is negative for electrons. Its mean is a third of its trace. The Hall density is 1/|eR|, from that mean, and counts the carriers only for a single round pocket. ρλ is the resistivity times an equal path, and its mean is that of the mean conductivity. The Hall mobility is the size of the mean R over the mean resistivity, so in an anisotropic metal it mixes directions. It's left out where the anisotropy is extreme, or puts it above the mobility for every choice of axes. The ballistic conductance is per area of the named plane. x lies along a, y in the plane of a and b, and z at right angles to both.", "tests": "Our tests, as shares of a Hall tensor's largest component (or of 0.5e-10 m³/C, if that is more), for assumed scattering: in the main method, finer meshes and sheets moved about 4,000 metals' tensors at 0 K by a median 0.3%, about one in 100 by over 10%, and the worst by 56%. Our own sum over the triangles stands in for the orbits where the usual sheets failed, where ρλ differs over tenfold between directions, or where the tensors at 0 and 295 K lie very far apart. In PBEsol, VASP with BoltzTraP2 repeated 131 cells of up to 8 atoms within a median 2.5% for equal paths and 5% for equal times, though a tenth were over about 20% off, and the worst 73%. The finer settings moved the mean transverse magnetoresistance at 100 T nm by a median 0.3% of itself and up to 20%, where it's over 0.001%. HSE06's k-mesh is twice as coarse as the others', and neither it nor the phonons' meshes were tested.", "lab_check": "Our Hall coefficients missed their lab check, which was fixed beforehand for equal paths. In 15 nonmagnetic compounds at room temperature, two of them silicides and none an aluminide, the main method's differed from the measured ones by a median 59%, with one sign wrong, and 5 of 14 elements' signs were wrong too. For equal times the compounds' differed by 57%, with no sign wrong. With the phonons' own scattering they differed by 39%, with no sign wrong, in the 14 that gave a value. Most of the measurements are of films or were read off figures, and three doubtful ones were left out. Other studies of three of our worst misses, which we looked for only afterwards, differ from those used by up to tenfold and lie nearer to ours, so these figures may overstate our errors up to twofold.", "doubts": ["Some of these results are doubtful; see the notes after them."], "with_the_phonons'_scattering": "Its phonons weren't calculated, so its stability is unchecked too.", "Hall_coefficient_at_295_K_for_assumed_scattering_1e-10_m3_C": {"r²SCAN": {"equal_mean_free_paths": {"field along a": -0.449, "field along b": -0.022, "field along c": -3.43, "mean": -1.3}, "equal_relaxation_times": {"field along a": -0.388, "field along b": 0.234, "field along c": -0.993, "mean": -0.382}}, "PBEsol": {"equal_mean_free_paths": {"field along a": -0.496, "field along b": 0.507, "field along c": -4.74, "mean": -1.58}, "equal_relaxation_times": {"field along a": 0.17, "field along b": 0.375, "field along c": -1.45, "mean": -0.301}}, "LAK": {"equal_mean_free_paths": {"field along a": -0.543, "field along b": -0.228, "field along c": -2.0, "mean": -0.922}, "equal_relaxation_times": {"field along a": -0.196, "field along b": 0.361, "field along c": -1.45, "mean": -0.429}}, "HSE06": {"equal_mean_free_paths": {"field along a": -0.37, "field along b": -0.045, "field along c": -4.3, "mean": -1.57}, "equal_relaxation_times": {"field along a": -0.074, "field along b": 0.06, "field along c": -2.99, "mean": -1.0}}, "r²SCAN with spin–orbit coupling": {"equal_mean_free_paths": {"field along a": -0.429, "field along b": -0.006, "field along c": -3.19, "mean": -1.21}, "equal_relaxation_times": {"field along a": -0.341, "field along b": 0.258, "field along c": -0.74, "mean": -0.274}}}, "its_mean_for_equal_paths": {"sign": "All 5 methods with a value have it negative, though they share that assumption.", "range_across_methods_1e-10_m3_C": 0.658, "as_percent_of_their_mean_size": 50.0}, "from_that_mean": {"r²SCAN": {"sign": "as of electrons", "Hall_density_1e22_per_cm3": 4.8, "Hall_density_per_atom": 1.06, "Hall_mobility_for_each_nm_of_path_cm2_V_s": 0.645}, "PBEsol": {"sign": "as of electrons", "Hall_density_1e22_per_cm3": 3.96, "Hall_density_per_atom": 0.872, "Hall_mobility_for_each_nm_of_path_cm2_V_s": 0.791}, "LAK": {"sign": "as of electrons", "Hall_density_1e22_per_cm3": 6.77, "Hall_density_per_atom": 1.49, "Hall_mobility_for_each_nm_of_path_cm2_V_s": 0.46}, "HSE06": {"sign": "as of electrons", "Hall_density_1e22_per_cm3": 3.97, "Hall_density_per_atom": 0.875, "Hall_mobility_for_each_nm_of_path_cm2_V_s": 0.799}, "r²SCAN with spin–orbit coupling": {"sign": "as of electrons", "Hall_density_1e22_per_cm3": 5.16, "Hall_density_per_atom": 1.14, "Hall_mobility_for_each_nm_of_path_cm2_V_s": 0.597}}, "by_band_in_r²SCAN_for_equal_paths": {"about": "The bands near the Fermi level, upwards in energy, but for those with next to no part. Two that a screw axis sticks together on a face of the zone count as one.", "bands": [{"percent_of_the_conductivity": 0.0, "part_of_the_mean_Hall_coefficient_1e-10_m3_C": 0.038}, {"percent_of_the_conductivity": 4.9, "part_of_the_mean_Hall_coefficient_1e-10_m3_C": 2.01}, {"percent_of_the_conductivity": 15.5, "part_of_the_mean_Hall_coefficient_1e-10_m3_C": 1.96}, {"percent_of_the_conductivity": 12.6, "part_of_the_mean_Hall_coefficient_1e-10_m3_C": -2.55}, {"percent_of_the_conductivity": 8.6, "part_of_the_mean_Hall_coefficient_1e-10_m3_C": 0.096}, {"percent_of_the_conductivity": 9.5, "part_of_the_mean_Hall_coefficient_1e-10_m3_C": -0.067}, {"percent_of_the_conductivity": 9.2, "part_of_the_mean_Hall_coefficient_1e-10_m3_C": 0.054}, {"percent_of_the_conductivity": 9.6, "part_of_the_mean_Hall_coefficient_1e-10_m3_C": 0.048}, {"percent_of_the_conductivity": 13.4, "part_of_the_mean_Hall_coefficient_1e-10_m3_C": 0.857}, {"percent_of_the_conductivity": 14.0, "part_of_the_mean_Hall_coefficient_1e-10_m3_C": -2.26}, {"percent_of_the_conductivity": 2.7, "part_of_the_mean_Hall_coefficient_1e-10_m3_C": -1.39}, {"percent_of_the_conductivity": 0.1, "part_of_the_mean_Hall_coefficient_1e-10_m3_C": -0.09}]}, "magnetoresistance": {"about": "The rise of the resistivity in a field, in % and to no finer than 0.001, for equal paths. It depends only on the field times the path. A mean is over fields and currents along x, y and z. These values have no lab check.", "transverse_mean": {"r²SCAN": {"100 T nm": 8.2, "1000 T nm": 110.0}, "PBEsol": {"100 T nm": 8.7, "1000 T nm": 120.0}, "LAK": {"100 T nm": 8.0, "1000 T nm": 100.0}, "HSE06": {"100 T nm": 8.3, "1000 T nm": 110.0}, "r²SCAN with spin–orbit coupling": {"100 T nm": 8.0, "1000 T nm": 110.0}}, "longitudinal_mean": {"r²SCAN": {"100 T nm": 4.3, "1000 T nm": 38.0}, "PBEsol": {"100 T nm": 4.3, "1000 T nm": 38.0}, "LAK": {"100 T nm": 4.2, "1000 T nm": 37.0}, "HSE06": {"100 T nm": 4.3, "1000 T nm": 38.0}, "r²SCAN with spin–orbit coupling": {"100 T nm": 4.1, "1000 T nm": 38.0}}, "in_r²SCAN_at_100_T_nm": {"field along x": {"current along x": 4.7, "current along y": 13.0, "current along z": 3.5}, "field along y": {"current along x": 9.0, "current along y": 6.4, "current along z": 3.7}, "field along z": {"current along x": 7.3, "current along y": 13.0, "current along z": 1.8}}}, "Fermi_surface": {"r²SCAN": {"rho_lambda_1e-16_ohm_m2": {"along a": 25.3, "along b": 31.3, "along c": 12.9, "mean": 20.2}, "mean_speed_1e5_m_s": 5.3, "ballistic_conductance_1e15_S_m2": {"(001)": 0.463, "(100)": 0.303, "(010)": 0.273, "(110)": 0.298, "(101)": 0.469, "(011)": 0.463, "(111)": 0.466}}, "PBEsol": {"rho_lambda_1e-16_ohm_m2": {"along a": 25.3, "along b": 28.3, "along c": 13.2, "mean": 19.9}, "mean_speed_1e5_m_s": 4.84, "ballistic_conductance_1e15_S_m2": {"(001)": 0.459, "(100)": 0.305, "(010)": 0.292, "(110)": 0.308, "(101)": 0.464, "(011)": 0.461, "(111)": 0.463}}, "LAK": {"rho_lambda_1e-16_ohm_m2": {"along a": 25.2, "along b": 31.2, "along c": 12.9, "mean": 20.1}, "mean_speed_1e5_m_s": 5.46, "ballistic_conductance_1e15_S_m2": {"(001)": 0.465, "(100)": 0.305, "(010)": 0.273, "(110)": 0.298, "(101)": 0.471, "(011)": 0.465, "(111)": 0.468}}, "HSE06": {"rho_lambda_1e-16_ohm_m2": {"along a": 24.8, "along b": 27.8, "along c": 13.1, "mean": 19.7}, "mean_speed_1e5_m_s": 5.99, "ballistic_conductance_1e15_S_m2": {"(001)": 0.461, "(100)": 0.312, "(010)": 0.297, "(110)": 0.31, "(101)": 0.467, "(011)": 0.463, "(111)": 0.466}}, "r²SCAN with spin–orbit coupling": {"rho_lambda_1e-16_ohm_m2": {"along a": 25.5, "along b": 31.6, "along c": 12.9, "mean": 20.3}, "mean_speed_1e5_m_s": 5.28, "ballistic_conductance_1e15_S_m2": {"(001)": 0.462, "(100)": 0.301, "(010)": 0.27, "(110)": 0.296, "(101)": 0.468, "(011)": 0.462, "(111)": 0.465}}}, "at_0_K": {"Hall_coefficient_1e-10_m3_C": {"r²SCAN": {"equal_mean_free_paths": {"field along a": -1.9, "field along b": -0.578, "field along c": 0.722, "mean": -0.585}, "equal_relaxation_times": {"field along a": -2.08, "field along b": -0.124, "field along c": 4.3, "mean": 0.699}}}, "largest_change_of_a_component_with_finer_meshes_and_sheets_in_r²SCAN": {"equal_mean_free_paths": {"1e-10_m3_C": 0.025, "percent_of_the_largest_component": 1.3}, "equal_relaxation_times": {"1e-10_m3_C": 0.12, "percent_of_the_largest_component": 2.7}}}, "copper_calculated_likewise": {"Hall_coefficient_at_295_K_1e-10_m3_C": {"with_the_phonons'_scattering": {"r²SCAN": -0.399, "PBEsol": -0.389, "RPBE": -0.477}, "equal_mean_free_paths": {"r²SCAN": -0.357, "PBEsol": -0.358, "LAK": -0.35, "HSE06": -0.375}, "equal_relaxation_times": {"r²SCAN": -0.452, "PBEsol": -0.453, "LAK": -0.444, "HSE06": -0.472}}, "transverse_magnetoresistance_at_100_T_nm_percent": {"r²SCAN": 0.027, "PBEsol": 0.027, "LAK": 0.027, "HSE06": 0.028}}, "structure_in_r²SCAN": {"conventional_cell": {"lengths_A": [13.5058, 20.2236, 3.8722], "angles_deg": [90.0, 90.0, 90.0]}, "primitive_vectors_A": [[6.7529, -10.1118, 0.0], [6.7529, 10.1118, 0.0], [0.0, 0.0, 3.8722]], "fractional_sites": [["Y", 0.3011, 0.3011, 0.0], ["Y", 0.6989, 0.6989, 0.0], ["Y", 0.6326, 0.3674, 0.0], ["Y", 0.3674, 0.6326, 0.0], ["Mg", 0.0, 0.0, 0.0], ["Mg", 0.5, 0.5, 0.5], ["Mg", 0.8346, 0.1654, 0.0], ["Mg", 0.1654, 0.8346, 0.0], ["Mg", 0.0766, 0.4139, 0.0], ["Mg", 0.9234, 0.5861, 0.0], ["Mg", 0.5861, 0.9234, 0.0], ["Mg", 0.4139, 0.0766, 0.0], ["Mg", 0.8633, 0.3749, 0.5], ["Mg", 0.1367, 0.6251, 0.5], ["Mg", 0.6251, 0.1367, 0.5], ["Mg", 0.3749, 0.8633, 0.5], ["Mg", 0.0511, 0.2116, 0.5], ["Mg", 0.9489, 0.7884, 0.5], ["Mg", 0.7884, 0.9489, 0.5], ["Mg", 0.2116, 0.0511, 0.5], ["Cu", 0.7644, 0.5537, 0.5], ["Cu", 0.2356, 0.4463, 0.5], ["Cu", 0.4463, 0.2356, 0.5], ["Cu", 0.5537, 0.7644, 0.5]]}, "notes_on_the_results": {"doubts": ["In HSE06 the program warned of a possible lower state, with a gap or unpaired spins, though true metals can get that warning too. None was searched for.", "In r²SCAN its bands' parts of the mean Hall coefficient for equal paths nearly cancel, so unequal scattering could change even its sign.", "In r²SCAN its ρλ differs 2.4-fold between directions, so a polycrystal's Hall coefficient can lie far from this mean.", "In r²SCAN and r²SCAN with spin–orbit coupling the Hall tensor's terms change sharply with energy, which our row of energies may not resolve, so at 295 K it may be 10% off or more."]}, "run_times": ["r²SCAN relaxation of the crystal, with a search for lower electronic states, in our DFT code (24 atoms): 791 s on 32 vCPUs (AMD EPYC).", "r²SCAN Fermi sheets at 295 K, with their orbits in a magnetic field, in our DFT code, in which at least one calculation stopped for want of memory: 148 s on 16 vCPUs (AMD EPYC).", "r²SCAN Fermi sheets at 295 K, with their orbits in a magnetic field, in our DFT code (24 atoms): 222 s on 16 vCPUs (AMD EPYC).", "r²SCAN Fermi sheets at 0 K, with their orbits in a magnetic field, in our DFT code, 2 runs (24 atoms): 165 to 187 s each on 16 vCPUs (AMD EPYC, AMD EPYC 9755).", "PBEsol Fermi sheets at 295 K, with their orbits in a magnetic field, in our DFT code, in which at least one calculation stopped for want of memory: 123 s on 16 vCPUs (AMD EPYC).", "PBEsol Fermi sheets at 295 K, with their orbits in a magnetic field, in our DFT code (24 atoms): 300 s on 16 vCPUs (Intel Xeon).", "LAK Fermi sheets at 295 K, with their orbits in a magnetic field, in our DFT code, in which at least one calculation stopped for want of memory: 250 s on 16 vCPUs (Intel Xeon).", "LAK Fermi sheets at 295 K, with their orbits in a magnetic field, in our DFT code (24 atoms): 209 s on 16 vCPUs (Intel Xeon).", "HSE06 Fermi sheets at 295 K, with their orbits in a magnetic field, in our DFT code, in which at least one calculation stopped for want of memory: 799 s on 16 vCPUs (AMD EPYC).", "HSE06 Fermi sheets at 295 K, with their orbits in a magnetic field, in our DFT code (24 atoms): 349 s on 16 vCPUs (AMD EPYC 9755).", "r²SCAN with spin–orbit coupling Fermi sheets at 295 K, with their orbits in a magnetic field, in our DFT code, in which at least one calculation stopped for want of memory, 2 runs: 212 to 463 s each on 16 vCPUs (AMD EPYC).", "r²SCAN with spin–orbit coupling Fermi sheets at 295 K, with their orbits in a magnetic field, in our DFT code (24 atoms): 156 s on 32 vCPUs (AMD EPYC).", "r²SCAN Fermi sheets at 295 K, for the sum over their triangles, in our DFT code, in which at least one calculation stopped for want of memory: 314 s on 16 vCPUs (Intel Xeon).", "r²SCAN Fermi sheets at 295 K, for the sum over their triangles, in our DFT code (24 atoms): 2,068 s on 32 vCPUs (Intel Xeon).", "PBEsol Fermi sheets at 295 K, for the sum over their triangles, in our DFT code, in which at least one calculation stopped for want of memory: 160 s on 16 vCPUs (Intel Xeon).", "PBEsol Fermi sheets at 295 K, for the sum over their triangles, in our DFT code (24 atoms): 1,432 s on 32 vCPUs (Intel Xeon).", "LAK Fermi sheets at 295 K, for the sum over their triangles, in our DFT code, in which at least one calculation stopped for want of memory, 2 runs: 179 to 290 s each on 16 vCPUs (Intel Xeon).", "LAK Fermi sheets at 295 K, for the sum over their triangles, in our DFT code, 2 runs (24 atoms): 731 to 2,360 s each on 32 vCPUs (AMD EPYC).", "HSE06 Fermi sheets at 295 K, for the sum over their triangles, in our DFT code, in which at least one calculation stopped for want of memory: 390 s on 16 vCPUs (AMD EPYC).", "HSE06 Fermi sheets at 295 K, for the sum over their triangles, in our DFT code (24 atoms): 2,634 s on 32 vCPUs (Intel Xeon).", "r²SCAN with spin–orbit coupling Fermi sheets at 295 K, for the sum over their triangles, in our DFT code, in which at least one calculation stopped for want of memory: 631 s on 16 vCPUs (Intel Xeon).", "r²SCAN with spin–orbit coupling Fermi sheets at 295 K, for the sum over their triangles, in our DFT code, in which at least one calculation stopped for want of memory: 236 s on 32 vCPUs (AMD EPYC).", "r²SCAN with spin–orbit coupling Fermi sheets at 295 K, for the sum over their triangles, in our DFT code (24 atoms): 3,385 s on 32 vCPUs (AMD EPYC)."]}